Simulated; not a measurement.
{"material": "Sb(0001) on WB(110) (α-MoB structure)", "family": "metal films on borides", "design": {"metal": "Sb(0001)", "substrate": "WB(110)"}, "interface": "Sb(0001) on WB(110) (α-MoB structure)", "metal_structure": "α-arsenic", "model": "A clean film on a clean face, at 0 K. It is strained to a common cell with at least six of its atoms to a layer, and never to a smaller one or a multiple of that, even where the two lattices match, so it usually meets the face at many different sites. The work of adhesion is the work to part them, or twice the metal's surface energy if that is less. The contact angle follows from it by the Young–Dupré equation.", "method": "r²SCAN+rVV10 with PAW at 450 eV, in the DFT code. The learned potential PET-MAD searched for the face's reconstruction and the film's placing, and DFT relaxed the lowest that it found, with the ceramic's lower half held and the film's outer layers rigid. There is no dipole correction. Each material's crystal and surface energy, and an insulator's band edges, were calculated once beforehand, and aren't among this design's timed runs.", "check_against_measurements": {"summary": "The work of adhesion was compared with published wetting, mostly read at second hand (Samsonov 1973, Passerone 2006 and 2007, and others). Nearly all is of liquid drops, whose works were divided by 0.78, the median ratio of the liquids' measured tensions to the calculated surface energies. On 18 pairs, changes were 1.21 J/m² off, against 1.36 for predicting none. All 18 were calculated to wet fully, though 13 were measured at over 90°, perhaps on oxidised faces. Each value is then twice the metal's surface energy, whatever the substrate. With one disputed pair, Cu on TiB₂, the method is no better than predicting no change. The height is unchecked. Those pairs are all on TiB₂, ZrB₂ and HfB₂, so the other borides are unchecked, as are films of Sb, Bi and compounds.", "properties": {"work of adhesion": {"bar": "missed, with an error in a change of 1.21 J/m² where at most 0.45 was allowed, and 55% of signs right where 80% were needed", "least_change_taken_as_resolved": "1.3 J/m²"}}}, "work_of_adhesion_J_per_m2": 0.6, "work_to_part_J_per_m2": 1.05, "work_to_part_before_sides_relax_J_per_m2": 1.49, "work_to_part_by_PET_MAD_J_per_m2": 0.69, "given_back_as_sides_relax_J_per_m2": {"film": 0.31, "ceramic": 0.13}, "contact_angle_degrees": 0, "metal_surface_energy_J_per_m2": 0.3, "ceramic_surface_energy_mean_of_both_faces_J_per_m2": 2.87, "first_layer_above_highest_ceramic_atom_angstrom": 2.29, "first_layer_to_nearest_ceramic_atom": {"Sb–W": {"least_angstrom": 2.77, "mean_angstrom": 2.84, "film_atoms": 7, "film_atoms_near_the_least": 7, "near_means_within_angstrom": 0.35}, "Sb–B": {"least_angstrom": 2.83, "mean_angstrom": 3.03, "film_atoms": 7, "film_atoms_near_the_least": 7, "near_means_within_angstrom": 0.35}}, "in_the_top_angstrom_of_a_cell_of_the_bare_face": "4 B and 2 W", "area_angstrom2": 111.8, "film_principal_strains": [0.0207, -0.0355], "angle_as_laid_between_film_shortest_in_plane_bond_and_face_shortest_repeat_degrees": 0.0, "k_mesh": [6, 1, 1], "crystals": ["WB is indexed in I41/amd, with a = 3.124 Å, c = 16.869 Å, as DFT relaxed it. It started from the Crystallography Open Database's entry 9008954, which PET-MAD relaxed first.", "Sb is indexed in R-3m, with a = 4.328 Å, c = 11.344 Å, as DFT relaxed it. It started from the Crystallography Open Database's entry 9009655, which PET-MAD relaxed first."], "structure_relaxed_by_PET_MAD": {"cell_angstrom": [[-1.119, 4.273, 0.0], [-23.918, -8.547, 0.0], [0.0, 0.0, 30.374]], "elements": ["W", "W", "W", "W", "W", "W", "B", "B", "B", "B", "B", "B", "W", "W", "W", "W", "W", "W", "B", "B", "B", "B", "B", "B", "W", "W", "W", "W", "W", "W", "B", "B", "B", "B", "B", "B", "W", "W", "W", "W", "W", "W", "B", "B", "B", "B", "B", "B", "W", "W", "W", "W", "W", "W", "B", "B", "B", "B", "B", "B", "W", "W", "W", "W", "W", "W", "B", "B", "B", "B", "B", "B", "W", "W", "W", "W", "W", "W", "B", "B", "B", "B", "B", "B", "W", "W", "W", "W", "W", "W", "B", "B", "B", "B", "B", "B", "Sb", "Sb", "Sb", "Sb", "Sb", "Sb", "Sb", "Sb", "Sb", "Sb", "Sb", "Sb", "Sb", "Sb", "Sb", "Sb", "Sb", "Sb", "Sb", "Sb", "Sb", "Sb", "Sb", "Sb", "Sb", "Sb", "Sb", "Sb", "Sb", "Sb", "Sb", "Sb", "Sb", "Sb", "Sb", "Sb", "Sb", "Sb", "Sb", "Sb", "Sb", "Sb"], "positions_angstrom": [[-23.372, -7.26, 5.686], [-8.173, 1.287, 5.686], [-15.772, -2.986, 5.686], [-16.861, -5.558, 5.686], [-1.662, 2.989, 5.686], [-9.262, -1.284, 5.686], [-18.068, -3.57, 5.5], [-1.749, 0.703, 5.5], [-10.468, 0.703, 5.5], [-23.286, -4.975, 5.501], [-6.967, -0.702, 5.501], [-14.567, -4.975, 5.501], [-21.85, -3.428, 6.635], [-5.532, 0.845, 6.635], [-13.131, -3.428, 6.635], [-19.505, -5.117, 6.636], [-3.186, -0.843, 6.636], [-11.905, -0.843, 6.636], [-19.586, -2.877, 6.113], [-3.267, 1.396, 6.113], [-10.867, -2.877, 6.113], [-21.764, -5.667, 6.105], [-5.445, -1.394, 6.105], [-14.164, -1.394, 6.105], [-23.933, -5.141, 7.755], [-7.615, -0.868, 7.755], [-15.214, -5.141, 7.755], [-17.424, -3.406, 7.755], [-1.105, 0.868, 7.755], [-9.824, 0.868, 7.755], [-17.563, -5.741, 7.761], [-2.363, 2.806, 7.761], [-9.963, -1.468, 7.761], [-22.675, -7.08, 7.761], [-7.475, 1.467, 7.761], [-15.075, -2.806, 7.761], [-21.264, -5.568, 8.805], [-4.945, -1.295, 8.805], [-13.664, -1.295, 8.805], [-20.092, -2.978, 8.805], [-3.774, 1.295, 8.805], [-11.374, -2.978, 8.805], [-18.868, -4.941, 8.805], [-2.549, -0.668, 8.805], [-11.268, -0.668, 8.805], [-22.488, -3.606, 8.805], [-6.17, 0.668, 8.805], [-13.769, -3.606, 8.805], [-23.337, -7.268, 9.974], [-8.132, 1.281, 9.948], [-15.74, -2.974, 9.971], [-16.901, -5.549, 9.981], [-1.7, 2.974, 9.966], [-9.301, -1.281, 9.945], [-18.116, -3.585, 9.994], [-1.803, 0.663, 9.975], [-10.526, 0.683, 9.962], [-23.233, -4.954, 9.978], [-6.908, -0.682, 9.964], [-14.517, -4.935, 9.978], [-21.807, -3.413, 10.988], [-5.478, 0.844, 10.976], [-13.086, -3.382, 10.981], [-19.549, -5.126, 10.988], [-3.234, -0.893, 10.988], [-11.958, -0.846, 10.971], [-19.415, -2.793, 11.017], [-3.104, 1.451, 11.001], [-10.708, -2.776, 11.0], [-21.945, -5.75, 11.026], [-5.606, -1.498, 11.007], [-14.336, -1.452, 11.008], [-23.897, -5.132, 12.179], [-7.548, -0.868, 12.098], [-15.14, -5.087, 12.128], [-17.475, -3.405, 12.209], [-1.181, 0.819, 12.126], [-9.878, 0.871, 12.092], [-17.479, -5.675, 12.455], [-2.286, 2.833, 12.474], [-9.844, -1.369, 12.422], [-22.738, -7.13, 12.4], [-7.586, 1.377, 12.433], [-15.156, -2.819, 12.478], [-21.221, -5.544, 13.128], [-4.944, -1.336, 13.113], [-13.622, -1.203, 13.101], [-20.159, -2.989, 13.114], [-3.8, 1.212, 13.096], [-11.354, -2.941, 13.099], [-18.926, -4.955, 13.172], [-2.613, -0.77, 13.196], [-11.3, -0.636, 13.168], [-22.436, -3.561, 13.166], [-6.136, 0.63, 13.183], [-13.709, -3.499, 13.204], [-3.177, 0.741, 15.778], [-23.772, -5.36, 15.046], [-10.257, -2.011, 15.568], [-7.036, 1.934, 15.657], [-17.127, -3.481, 15.268], [-14.086, -0.616, 15.764], [-21.034, -2.169, 15.673], [-2.395, 3.206, 17.029], [-23.519, -3.072, 16.813], [-9.426, 0.6, 16.834], [-5.517, 0.062, 17.293], [-16.63, -1.101, 16.931], [-12.465, -2.451, 17.327], [-19.235, -4.081, 17.165], [-4.954, 2.148, 19.582], [-0.898, 0.927, 19.582], [-11.948, 0.317, 19.582], [-7.891, -0.904, 19.582], [-18.942, -1.514, 19.582], [-14.885, -2.736, 19.582], [-21.879, -4.567, 19.582], [-3.229, 0.317, 21.092], [-24.21, -5.177, 21.092], [-10.223, -1.515, 21.092], [-7.285, 1.538, 21.092], [-17.216, -3.346, 21.092], [-14.279, -0.294, 21.092], [-21.273, -2.125, 21.092], [-2.623, 2.759, 23.363], [-23.604, -2.736, 23.363], [-9.617, 0.927, 23.363], [-5.56, -0.294, 23.363], [-16.61, -0.904, 23.363], [-12.554, -2.125, 23.363], [-19.548, -3.956, 23.363], [-4.954, 2.148, 24.874], [-0.898, 0.927, 24.874], [-11.948, 0.317, 24.874], [-7.891, -0.904, 24.874], [-18.942, -1.514, 24.874], [-14.885, -2.736, 24.874], [-21.879, -4.567, 24.874]]}, "structure_relaxed_by_DFT": {"cell_angstrom": [[-1.119, 4.273, 0.0], [-23.918, -8.547, 0.0], [0.0, 0.0, 30.374]], "elements": ["W", "W", "W", "W", "W", "W", "B", "B", "B", "B", "B", "B", "W", "W", "W", "W", "W", "W", "B", "B", "B", "B", "B", "B", "W", "W", "W", "W", "W", "W", "B", "B", "B", "B", "B", "B", "W", "W", "W", "W", "W", "W", "B", "B", "B", "B", "B", "B", "W", "W", "W", "W", "W", "W", "B", "B", "B", "B", "B", "B", "W", "W", "W", "W", "W", "W", "B", "B", "B", "B", "B", "B", "W", "W", "W", "W", "W", "W", "B", "B", "B", "B", "B", "B", "W", "W", "W", "W", "W", "W", "B", "B", "B", "B", "B", "B", "Sb", "Sb", "Sb", "Sb", "Sb", "Sb", "Sb", "Sb", "Sb", "Sb", "Sb", "Sb", "Sb", "Sb", "Sb", "Sb", "Sb", "Sb", "Sb", "Sb", "Sb", "Sb", "Sb", "Sb", "Sb", "Sb", "Sb", "Sb", "Sb", "Sb", "Sb", "Sb", "Sb", "Sb", "Sb", "Sb", "Sb", "Sb", "Sb", "Sb", "Sb", "Sb"], "positions_angstrom": [[-23.372, -7.26, 5.686], [-8.173, 1.287, 5.686], [-15.772, -2.986, 5.686], [-16.861, -5.558, 5.686], [-1.662, 2.989, 5.686], [-9.262, -1.284, 5.686], [-18.068, -3.57, 5.5], [-1.749, 0.703, 5.5], [-10.468, 0.703, 5.5], [-23.286, -4.975, 5.501], [-6.967, -0.702, 5.501], [-14.567, -4.975, 5.501], [-21.85, -3.428, 6.635], [-5.532, 0.845, 6.635], [-13.131, -3.428, 6.635], [-19.505, -5.117, 6.636], [-3.186, -0.843, 6.636], [-11.905, -0.843, 6.636], [-19.586, -2.877, 6.113], [-3.267, 1.396, 6.113], [-10.867, -2.877, 6.113], [-21.764, -5.667, 6.105], [-5.445, -1.394, 6.105], [-14.164, -1.394, 6.105], [-23.933, -5.141, 7.755], [-7.615, -0.868, 7.755], [-15.214, -5.141, 7.755], [-17.424, -3.406, 7.755], [-1.105, 0.868, 7.755], [-9.824, 0.868, 7.755], [-17.563, -5.741, 7.761], [-2.363, 2.806, 7.761], [-9.963, -1.468, 7.761], [-22.675, -7.08, 7.761], [-7.475, 1.467, 7.761], [-15.075, -2.806, 7.761], [-21.264, -5.568, 8.805], [-4.945, -1.295, 8.805], [-13.664, -1.295, 8.805], [-20.092, -2.978, 8.805], [-3.774, 1.295, 8.805], [-11.374, -2.978, 8.805], [-18.868, -4.941, 8.805], [-2.549, -0.668, 8.805], [-11.268, -0.668, 8.805], [-22.488, -3.606, 8.805], [-6.17, 0.668, 8.805], [-13.769, -3.606, 8.805], [-23.346, -7.267, 9.965], [-8.148, 1.28, 9.946], [-15.758, -2.981, 9.968], [-16.888, -5.548, 9.975], [-1.681, 2.98, 9.957], [-9.285, -1.28, 9.947], [-18.113, -3.585, 9.98], [-1.798, 0.669, 9.974], [-10.516, 0.684, 9.964], [-23.224, -4.956, 9.962], [-6.919, -0.686, 9.967], [-14.525, -4.942, 9.975], [-21.803, -3.417, 10.979], [-5.482, 0.843, 10.976], [-13.092, -3.382, 10.972], [-19.539, -5.125, 10.96], [-3.237, -0.89, 10.968], [-11.958, -0.848, 10.972], [-19.422, -2.792, 10.991], [-3.123, 1.458, 10.978], [-10.724, -2.783, 10.978], [-21.935, -5.757, 11.018], [-5.591, -1.496, 10.992], [-14.328, -1.459, 10.986], [-23.925, -5.132, 12.14], [-7.548, -0.862, 12.096], [-15.142, -5.065, 12.114], [-17.484, -3.405, 12.195], [-1.193, 0.795, 12.109], [-9.883, 0.863, 12.09], [-17.45, -5.67, 12.551], [-2.268, 2.821, 12.55], [-9.823, -1.373, 12.476], [-22.748, -7.126, 12.383], [-7.597, 1.378, 12.477], [-15.169, -2.805, 12.517], [-21.229, -5.545, 13.133], [-4.942, -1.349, 13.12], [-13.622, -1.212, 13.109], [-20.155, -2.962, 13.11], [-3.806, 1.221, 13.104], [-11.353, -2.929, 13.098], [-18.938, -4.945, 13.183], [-2.62, -0.752, 13.214], [-11.304, -0.642, 13.182], [-22.445, -3.569, 13.16], [-6.127, 0.636, 13.211], [-13.708, -3.506, 13.221], [-3.223, 0.874, 15.796], [-23.417, -5.584, 14.89], [-10.285, -2.082, 15.544], [-7.054, 2.044, 15.61], [-17.074, -3.481, 15.251], [-14.067, -0.71, 15.793], [-21.038, -2.329, 15.691], [-2.441, 3.366, 17.021], [-23.564, -3.431, 16.767], [-9.375, 0.526, 16.674], [-5.588, 0.157, 17.267], [-16.628, -1.124, 16.925], [-12.463, -2.544, 17.35], [-19.187, -4.186, 17.109], [-4.931, 2.086, 19.544], [-0.875, 0.865, 19.544], [-11.925, 0.255, 19.544], [-7.868, -0.966, 19.544], [-18.918, -1.577, 19.544], [-14.862, -2.798, 19.544], [-21.856, -4.629, 19.544], [-3.206, 0.255, 21.054], [-24.187, -5.24, 21.054], [-10.2, -1.577, 21.054], [-7.262, 1.476, 21.054], [-17.193, -3.408, 21.054], [-14.256, -0.356, 21.054], [-21.25, -2.187, 21.054], [-2.6, 2.696, 23.325], [-23.581, -2.798, 23.325], [-9.594, 0.865, 23.325], [-5.537, -0.356, 23.325], [-16.587, -0.966, 23.325], [-12.531, -2.187, 23.325], [-19.524, -4.019, 23.325], [-4.931, 2.086, 24.835], [-0.875, 0.865, 24.835], [-11.925, 0.255, 24.835], [-7.868, -0.966, 24.835], [-18.918, -1.577, 24.835], [-14.862, -2.798, 24.835], [-21.856, -4.629, 24.835]]}, "work_of_adhesion_is_capped": "The calculated work to part is larger than the metal's own work of cohesion, so the work of adhesion is the latter. The work to part is the interface's, and a margin of under about 0.1 J/m² doesn't settle which would break first.", "run_times": ["search of a film's placings with PET-MAD (138 atoms): 213 s on 16 vCPUs (AMD EPYC).", "r²SCAN+rVV10 relaxation of a slab, 5 runs (42 to 138 atoms): 51 to 467 s each on 16 vCPUs (AMD EPYC, Intel Xeon)."]}